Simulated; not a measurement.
{"formula": "Sc2O3", "space_group": "Ia-3", "property": "point defect", "of": {"defect": "interstitial Mg"}, "method": {"name": "HSE06 supercell at one k-point, with the atoms relaxed from where r²SCAN left them after a search in PBEsol, and corrected for its size, with r²SCAN's changes of energy in a larger supercell of 160 atoms", "program": "VASP 6.6.1, with our DFT code for the band gap and the permittivities, and pydefect 0.10.1 for the correction", "known_error": "This sort of defect wasn't checked systematically, but donors' levels deeper than 0.1 eV were 0.3 eV from measured ones on average, and anion vacancies' 0.5 eV; those tests had no larger supercell and no relaxation in the hybrid. This method failed a later check on impurities of many sorts, though it would have passed without the cases in Ge. It missed 11 of 52 measured levels, and we allowed at most a fifth. With each missed one put at a band edge, it was off by 17% of the gap on average, and a guess of mid-gap by 24%. That leaves out 54 more, which it hadn't settled or hadn't been run for. Of the 33 in hosts other than Ge it missed 2, and was off by 9%, against that guess's 24%."}, "notes": ["A charge more negative than 0 would be unusual for this defect, and isn't counted.", "Each charge's spin was chosen at a k-point that splits degenerate levels, and in PBEsol unless another came close there, so a higher one may be the true one. Only its likeliest places were calculated, so a lower one may have been missed. Only the nearest neighbours are listed, so longer bonds may be left out.", "The remaining notes are on the crystal's structure and ground state.", "The gap in r²SCAN is typically 20 to 30% too narrow, by our tests."], "caution": "Some of these results are doubtful; see the notes after them.", "values": {"host_band_gap_eV": 5.72, "stable_charges": [2, 1, 0], "further_charges_may_be_stable": true, "transition_levels": [{"charges": "+2/+1", "above_valence_band_eV": 4.82, "below_conduction_band_eV": 0.9}, {"charges": "+1/0", "above_valence_band_eV": 5.14, "below_conduction_band_eV": 0.58}], "capture_of_a_carrier": {"charge_before": 1, "captures": "hole", "zero_phonon_line_eV": 4.82, "relaxation_energy_eV": 1.03, "mean_phonon_energy_meV": 63, "huang_rhys_factor": 16.3, "classical_barrier_to_nonradiative_capture_eV": 3.49, "emission_peak_if_radiative_eV": 3.79, "emission_width_at_300_K_eV": 0.66}}, "structure": {"cell": {"a": 9.836}, "sites": [["Sc", "8a", 0, 0, 0], ["Sc", "24d", 0.2859, 0, 0.25], ["O", "48e", 0.0955, 0.1415, 0.6312]], "relaxed_in": "r²SCAN", "starting_structure": "a measured one from the Crystallography Open Database"}, "ground_state": {"method": "r²SCAN", "program": "our DFT code", "energy_above_hull_meV_per_atom": 0, "magnetic_order": "none"}, "notes_on_the_results": {"notes": ["Charges from +2 to −4 were calculated, in a supercell of 80 atoms whose images lie 9.8 Å apart. There, at one mean-value k-point, away from Γ, VASP relaxed 18 defect structures with PBEsol, and then, with r²SCAN, the best at each charge that the defect held. A relaxation stops, often at its first step in the second functional, once it is predicted to gain under 4 meV more in the first or 8 meV in the second, and that gain is counted. One that runs out of steps may have up to 50 meV left. The size correction (after Kumagai and Oba) uses a static permittivity of 15.6.", "VASP then relaxed the perfect cell and eight of the defect's structures in HSE06, on the same lattice. The perfect cell's atoms moved by up to 0.01 Å, which gained 0.01 eV, and the defect's structures were given the same moves beforehand. The valence-band top is the perfect cell's highest level, moved by r²SCAN's step from its k-point to the true top. The gap of 5.72 eV is HSE06's by our DFT code on r²SCAN's structure, plus the 0.02 eV by which relaxing widened it at the cell's k-point.", "The study in r²SCAN has these doubts. At a charge of −2, but for the move of the conduction-band bottom to HSE06's, electrons are bound hardly more deeply than in the perfect crystal, if at all, and may lie on the host. So that charge isn't counted. Whether a charge more negative than 0 is stable isn't known, since that turns on an energy that this method can't give. The hybrid started only from its structures, so a level beside a charge of −2 isn't settled here either.", "With r²SCAN, VASP also relaxed the states that are stable or nearly so in a larger supercell, of 160 atoms whose images lie 13.9 Å apart, and corrected them likewise. That changed their energies by −0.07 eV at +2, +0.02 eV at +1, +0.12 eV at 0, +0.13 eV at −1, +0.28 eV at −2, +0.40 eV at −3 and +0.51 eV at −4. HSE06 wasn't run in that cell, and its energies at those charges are given the same changes. A still larger cell might move a level by up to as much again, either way.", "As the Fermi level rises through the gap, the defect's charge seems to go from +2 to +1, then 0, then −2, then −3. (+2/+1) lies 4.82 eV above the valence-band top and 0.90 eV below the conduction-band bottom. (+1/0) lies 5.14 eV above the valence-band top and 0.58 eV below the conduction-band bottom. (0/−2) isn't settled, and came out 5.39 eV above the valence-band top and 0.33 eV below the conduction-band bottom. It takes more than one electron at once (negative U), and there the charge −1 lies 0.35 eV higher. (−2/−3) isn't settled, and came out 5.59 eV above the valence-band top and 0.13 eV below the conduction-band bottom.", "Counting from the valence-band top, the study from r²SCAN's energies, in HSE06's gap of 5.70 eV on r²SCAN's structure, has (+2/+1) at 4.63 eV; (+1/0) at 4.97 eV; (0/−2) at 5.19 eV; (−2/−3) at 5.44 eV; (−3/−4) at 5.57 eV. Not all of that study's levels are settled.", "At a charge of +2, it has 6 O at 2.06 to 2.15 Å. At a charge of +1, with one unpaired electron and 51% of the atoms' spin on one Sc, it has 6 O at 2.04 to 2.19 Å. At a charge of 0, it has 6 O at 2.04 to 2.20 Å. At a charge of −2, with two unpaired electrons and 65% of the atoms' spin on five Sc, it has 6 O at 2.02 to 2.17 Å. At a charge of −3, with one unpaired electron and 60% of the atoms' spin on two Sc, it has 6 O at 2.01 to 2.15 Å.", "The defect's own relaxation in HSE06 gained 0.01 eV at +2, 0.02 eV at +1, 0.02 eV at 0, 0.01 eV at −1, 0.02 eV at −2, 0.02 eV at −3 and 0.03 eV at −4.", "At a charge of +1 the defect can capture a hole from the valence-band top, which frees 4.82 eV. The atoms then move, by 1.9 amu^½ Å in mass-weighted distance, and give 1.03 eV to phonons, so the emission peaks at 3.79 eV. Of that relaxation, 0.24 eV is the correction for the cell's size, mostly for the ions' polarisation beyond it. The motion and its forces are only those within the cell. By the forces that set off that motion, the phonons' mean energy is 63 meV, and so the Huang–Rhys factor is 16. That makes the band 0.60 eV wide at half its height in the cold, and 0.66 eV at 300 K. The two states' parabolas cross 3.5 eV up, which is the classical barrier to capture without light. Any error in HSE06's gap passes into these energies. Stiff modes rule the phonons' mean energy, so the Huang–Rhys factor is a lower bound. In our one test, HSE06 put the emission of C in GaN 0.6 eV too low.", "That near the conduction-band bottom, and at so high a charge, (−2/−3) may not lie in the gap at all, given the error of the correction for the cell's size. At a charge of −2 or −3 the defect has more electrons than its kind usually holds. The extra electrons may be trapped on the host's atoms beside it, and no run shows whether they would be lower if trapped far away.", "HSE06 often makes so wide a gap too narrow, by a few tenths of an eV or, in the widest, by over 2 eV, so levels may lie further from one edge or both than is given, and one just inside the true gap may be missed.", "The functionals r²SCAN, HSE06 and DD-RSH-CAM agree that this defect can turn positive (a donor level), and that it is stable at a charge of +2, +1 and 0. A level counts here however deep it is, and needn't dope the crystal. Further charges may be stable in each. Of the levels that can be compared, (+1/0) differs most: r²SCAN, HSE06 and DD-RSH-CAM put it 87%, 90% and 84% of the way up their gaps, and differ by 6% of the gap. These results aren't independent: each hybrid starts from r²SCAN's structures and spins and tries no other charge, and r²SCAN takes HSE06's band edges.", "Across a series of dopants between the atoms in this crystal, r²SCAN, HSE06 and DD-RSH-CAM mostly agree on the trend of the levels that all three give as values. Among 12 dopants, 86 pairs of those levels have the same charges and lie at least 5% of the gap apart in some functional, and all three put 81 of these pairs in the same order. That leaves out any level that one of them doesn't settle, on which they may agree less. On whether a dopant can turn positive, negative, both or neither anywhere in the gap, they agree for 13 of the 13 whose stable charges all three give.", "The remaining notes are on the crystal's structure and ground state.", "Only estimates put some other structures of this formula higher, so one may still be lower. They rest partly on a stored DFT result in ABINIT's r²SCAN, shifted by a fit to the scale of our DFT code's r²SCAN, and partly on a structure that a learned potential relaxed, and DFT didn't."]}, "run_times": {"this_property": ["Our DFT code, r²SCAN single point (40 atoms, 3×3×3 k-mesh): 9 s on 4 vCPUs (AMD EPYC).", "Our DFT code, HSE06 single point with band energies (40 atoms, 3×3×3 k-mesh, bands at 3 k-points): 2.1 min on 16 vCPUs (AMD EPYC).", "Our DFT code, r²SCAN single point with band energies (40 atoms, 4×4×4 k-mesh, bands at 4 k-points): 6 s on 16 vCPUs (AMD EPYC).", "Our DFT code, r²SCAN DFPT Γ-point phonons, permittivity and Born charges with their ground state (40 atoms, 3×3×3 k-mesh, further k-points of its own for the field's response): 77 s on 16 vCPUs (AMD EPYC).", "pydefect, finite-size charge corrections, 44 runs: 2 to 4 s each on 4 vCPUs, summing to 99 s.", "Its runs, timed or not, include those on the perfect crystal, and the semilocal search for the defect's structures."]}}